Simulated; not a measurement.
{"formula": "Nb5Ru6Pd", "space_group": "Immm", "property": "orbital make-up of the electronic states", "method": {"name": "r²SCAN, with Löwdin's projections of the states", "program": "our DFT code", "known_error": "In our tests on 61 crystals, our DFT code and VASP agreed within 0.05 eV on a centre and 1 point on a share nine times in ten, but another choice of orbitals often changes a share by 10 to 60% of itself, and typically moves a centre by 0.1 eV, or by 0.3 for an early metal's d and 0.7 for a metal's p."}, "notes": ["Our DFT code projects the states on free atoms' orbitals, made orthogonal by Löwdin's method, and our own script averages over energy, so counts and shares are approximate.", "A shell's centre is the mean energy of the middle 80% of its filled states, over all its element's atoms, and its marks are the means around their 10% and 90% points. Its count includes its share of the bonds, so a formally empty shell has one too.", "Energies are from the Fermi level, and states are counted down to −12 eV, or −17 for Nb 4d. A shell may have gaps between its marks, so its centre is a mean and needn't be a level. Weight in a distant band can pull a mark far out, and the centre too.", "Densities of states are of both spins, and are converged to about 5%, except beside narrow peaks and in dips. Those at the Fermi level are averaged over about 0.1 eV, so beside a steep edge they take in its tail.", "The rest of the states lies in shells that aren't named, such as most elements' outer s, or in no orbital, as between the atoms. Most metals' empty p shells aren't projected on, so their neighbours' counts and shares take in part of that weight."], "structure": {"cell": {"a": 4.324, "b": 6.74, "c": 12.814}, "sites": [["Nb", "2a", 0, 0, 0], ["Nb", "4i", 0, 0, 0.3571], ["Nb", "4j", 0.5, 0, 0.1793], ["Ru", "4h", 0, 0.2791, 0.5], ["Ru", "8l", 0, 0.23, 0.1702], ["Pd", "2d", 0.5, 0, 0.5]], "relaxed_in": "r²SCAN", "starting_structure": "a calculated one from the Alexandria database"}, "values": {"filled_shells": {"Nb 4d": {"electrons_per_atom": 4.0, "centre_eV": -3.41, "lower_mark_eV": -5.3, "upper_mark_eV": -1.1}, "Ru 4d": {"electrons_per_atom": 7.3, "centre_eV": -3.11, "lower_mark_eV": -5.0, "upper_mark_eV": -1.1}, "Pd 4d": {"electrons_per_atom": 9.2, "centre_eV": -3.57, "lower_mark_eV": -5.1, "upper_mark_eV": -1.3}}, "states_at_the_fermi_level_per_eV_per_atom": 0.72, "mean_states_per_eV_per_atom_in_ranges_from_the_fermi_level": {"−1.5 to 0 eV": 0.67, "−0.3 to 0 eV": 0.49, "0 to 0.3 eV": 0.85, "0 to 1.5 eV": 1.18}, "shares_at_the_fermi_level_percent": {"Nb 4d": 46, "Ru 4d": 40, "Pd 4d": 3, "the rest": 11}, "states_at_the_fermi_level_per_eV_per_atom_of_its_element": {"Nb 4d": 0.8, "Ru 4d": 0.57, "Pd 4d": 0.29}}, "ground_state": {"method": "r²SCAN", "program": "our DFT code", "energy_above_hull_meV_per_atom": 46, "magnetic_order": "none"}, "notes_on_the_results": {"notes": ["Within 1.5 eV of the Fermi level the density of states, per eV and atom and averaged over about 0.1 eV, is highest (1.48) at +1.20 eV. Within 1.5 eV of the Fermi level it is lowest (0.46) at −0.20 eV."]}, "run_times": {"this_property": ["Our DFT code, r²SCAN single point with density of states (12 atoms, 9×9×9 k-mesh, 16×16×16 k-mesh for the density of states): 47 s on 16 vCPUs (AMD EPYC)."]}}